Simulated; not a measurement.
{"material": "amorphous In₇₅Sn₁₅Hf₁₀ oxide", "family": "amorphous oxide semiconductors", "design": {"base": "In", "second": "Sn", "second_percent": 15, "third": "Hf", "third_percent": 10, "fourth": null, "fourth_percent": 0}, "nominal_atomic_percent": {"Hf": 3.81, "In": 28.57, "O": 61.9, "Sn": 5.71}, "method": "One cell of this glass, which learned potentials quenched from the melt and DFT then relaxed. One cell's values scatter about the glass's. Springs kept the hot anions from pairing. So fast a quench leaves more disorder than a real glass has, and the composition may really crystallise or unmix. VASP then calculated the cells in r²SCAN+rVV10 at one k-point, without spin. A cell counts as relaxed if no force is over 0.15 eV/Å. A learned potential proposes how the ions follow a strain or a field, and directions in which it slides are pinned. That can leave one cell's modulus a fifth too high. The moduli are Voigt's averages, an upper bound. Neighbours are counted within 1.32 times the cation's usual distance to its three nearest anions, and their means are over the cations. The mean bond length averages each kind of bond's median. The formation energy is from the elements' crystals and molecules, whose runs had their own cutoff and k-meshes, with no correction. The electrons' responses are plain r²SCAN's. The spectrum is of independent electrons on a finer mesh, with the empty bands raised by HSE06's shift. Tauc's line is fitted where α is 30,000 to 200,000 per cm, and no gap is given where it ends well below the cells' lowest transitions. The index is at 633 nm, from ε∞ in a finite field, with that spectrum's dispersion.", "check_against_measurements": {"summary": "Against measurements on dense films and bulk glasses of oxides and oxynitrides, this method's mean error, and its root-mean-square error in a change, were: density 1% low and 5% (45 cases); Young's modulus 18% low and 21% (29 cases); index 1% high and 3% (34 cases); dielectric constant κ 3% low and 37% (76 cases); Tauc gap 13% low and 23% (31 cases, and 1 with no value). Over amorphous materials of all sorts, they were 1% high and 2% for 50 bond lengths, and 1% high and 13% for 53 coordination numbers. No formation energy or thermal conductivity was compared.", "properties": {"density": {"bar": "met", "least_change_taken_as_resolved": "12%"}, "Young's modulus": {"bar": "missed, with an error in a change of 21% (23% among films), against a bar of 11% and 64% for predicting no change", "least_change_taken_as_resolved": "26%"}, "refractive index": {"bar": "missed, with an error in a change of 4.1% among films, against a bar of 3.5% and 19% for predicting no change", "least_change_taken_as_resolved": "7%"}, "dielectric constant κ": {"bar": "missed, with an error in a change of 37% (45% among films), against a bar of 15% and 90% for predicting no change", "least_change_taken_as_resolved": "57%"}, "mean bond length": {"bar": "missed, with an error in a change of 2.7% among films, against a bar of 2% and 22% for predicting no change", "least_change_taken_as_resolved": "4%"}, "mean coordination number": {"bar": "missed, with an error in a change of 13% (15% among films), against a bar of 10% and 69% for predicting no change", "least_change_taken_as_resolved": "17%"}}}, "atoms_in_the_cell": {"Hf": 4, "In": 28, "O": 60, "Sn": 5}, "density_g_per_cm3": 6.687, "youngs_modulus_gpa": 82.547, "mean_coordination": 5.541, "mean_bond_length_angstrom": 2.123, "formation_energy_ev_per_atom": -1.97, "bulk_modulus_gpa": 82.621, "shear_modulus_gpa": 30.952, "failures": [], "structure_from_the_learned_potential": {"cubic_cell_side_angstrom": 11.131, "positions_angstrom": {"Hf": [[0.353, 1.059, 1.603], [8.617, 11.119, 2.846], [7.48, 10.177, 5.724], [4.498, 8.885, 5.774]], "In": [[2.069, 7.287, 0.326], [5.722, 1.572, 3.164], [8.259, 2.276, 7.411], [9.811, 7.821, 4.769], [10.398, 1.37, 5.365], [1.006, 9.475, 6.641], [9.998, 8.779, 1.019], [9.95, 3.05, 9.913], [4.542, 1.39, 0.069], [3.236, 9.823, 2.278], [5.308, 5.89, 1.521], [5.807, 0.068, 8.626], [7.31, 5.154, 10.007], [8.058, 0.391, 10.878], [1.96, 6.8, 3.943], [2.525, 0.842, 4.662], [7.19, 8.016, 3.032], [8.114, 3.229, 1.545], [10.25, 5.786, 1.49], [8.757, 8.753, 8.765], [5.973, 9.104, 0.281], [3.323, 4.784, 9.595], [4.973, 5.6, 4.743], [0.252, 3.969, 3.706], [7.426, 6.568, 6.83], [2.882, 3.817, 1.683], [4.901, 2.806, 6.428], [2.128, 1.884, 8.954]], "O": [[2.926, 2.13, 6.998], [8.792, 9.538, 4.165], [0.065, 2.07, 8.522], [3.846, 4.553, 6.169], [9.253, 4.615, 0.101], [2.24, 8.051, 2.291], [1.033, 2.952, 2.006], [6.709, 5.959, 3.455], [8.98, 1.052, 9.108], [1.502, 10.931, 8.379], [6.072, 7.014, 10.748], [1.062, 2.591, 5.068], [7.363, 1.132, 1.664], [7.04, 0.269, 4.151], [10.419, 10.486, 1.981], [6.564, 4.696, 5.941], [8.393, 8.53, 6.637], [9.986, 1.431, 3.301], [5.768, 10.223, 6.808], [8.413, 3.848, 8.748], [9.186, 3.153, 5.692], [8.841, 0.424, 6.398], [7.841, 9.525, 1.488], [4.799, 9.121, 9.5], [0.771, 0.807, 10.809], [8.022, 6.791, 8.807], [2.003, 0.401, 2.577], [5.312, 5.123, 8.977], [11.077, 7.216, 0.195], [1.754, 4.2, 8.382], [3.902, 5.142, 3.011], [5.357, 7.978, 1.982], [8.88, 6.097, 5.391], [0.931, 5.589, 2.503], [7.189, 9.891, 9.704], [1.115, 5.229, 5.21], [9.319, 7.391, 2.587], [0.8, 11.111, 5.449], [2.211, 9.321, 11.011], [3.82, 0.462, 9.371], [4.312, 1.908, 4.636], [5.489, 7.376, 7.102], [9.677, 9.932, 10.437], [6.292, 1.733, 7.345], [6.561, 4.406, 0.68], [9.586, 1.928, 0.567], [2.998, 9.086, 7.275], [7.044, 3.176, 3.398], [3.293, 5.511, 0.478], [4.399, 2.399, 1.821], [6.283, 8.679, 4.786], [0.637, 8.061, 5.141], [9.445, 4.383, 2.98], [3.722, 7.239, 4.939], [10.562, 9.517, 8.029], [3.087, 2.901, 10.564], [6.33, 1.367, 10.196], [3.604, 10.1, 4.432], [4.782, 10.668, 1.16], [3.021, 6.961, 9.415]], "Sn": [[10.799, 0.067, 9.216], [4.995, 7.152, 9.012], [8.046, 4.461, 4.522], [1.971, 3.905, 6.434], [2.907, 9.746, 9.236]]}}, "structure_relaxed_by_dft": {"cubic_cell_side_angstrom": 11.083, "positions_angstrom": {"Hf": [[0.346, 1.059, 1.552], [8.587, 11.072, 2.833], [7.465, 10.132, 5.716], [4.485, 8.866, 5.729]], "In": [[2.048, 7.246, 0.351], [5.662, 1.562, 3.239], [8.213, 2.286, 7.334], [9.767, 7.774, 4.764], [10.412, 1.35, 5.372], [1.044, 9.409, 6.596], [9.951, 8.729, 1.003], [9.958, 3.066, 9.796], [4.563, 1.405, 0.115], [3.26, 9.734, 2.22], [5.275, 5.852, 1.515], [5.778, 0.108, 8.584], [7.273, 5.095, 9.957], [8.041, 0.412, 10.817], [1.932, 6.732, 3.925], [2.523, 0.852, 4.538], [7.158, 7.975, 3.009], [8.088, 3.193, 1.523], [10.212, 5.736, 1.473], [8.72, 8.7, 8.724], [5.969, 9.058, 0.264], [3.233, 4.77, 9.535], [4.925, 5.607, 4.746], [0.213, 3.918, 3.733], [7.391, 6.517, 6.788], [2.841, 3.811, 1.693], [4.865, 2.931, 6.502], [2.107, 1.788, 9.038]], "O": [[2.953, 2.307, 7.212], [8.777, 9.501, 4.152], [0.084, 2.046, 8.355], [3.738, 4.634, 6.177], [9.224, 4.599, 0.051], [2.172, 8.011, 2.301], [1.017, 2.908, 2.042], [6.67, 5.923, 3.445], [8.944, 1.084, 9.044], [1.514, 10.803, 8.359], [6.053, 6.945, 10.715], [1.113, 2.581, 5.104], [7.346, 1.118, 1.647], [7.003, 0.248, 4.135], [10.369, 10.45, 1.936], [6.509, 4.632, 5.927], [8.355, 8.464, 6.604], [9.975, 1.422, 3.291], [5.761, 10.157, 6.798], [8.39, 3.863, 8.653], [9.174, 3.143, 5.624], [8.827, 0.426, 6.371], [7.825, 9.466, 1.468], [4.837, 9.055, 9.439], [0.777, 0.854, 10.679], [7.932, 6.763, 8.777], [2.001, 0.365, 2.497], [5.244, 5.046, 8.92], [11.023, 7.17, 0.165], [1.535, 4.379, 8.431], [3.866, 5.125, 3.014], [5.301, 7.952, 1.97], [8.84, 6.044, 5.362], [0.946, 5.505, 2.468], [7.18, 9.878, 9.652], [1.022, 5.217, 5.218], [9.29, 7.342, 2.572], [0.854, 11.047, 5.409], [2.28, 9.284, 11.03], [3.811, 0.414, 9.396], [4.279, 1.934, 4.737], [5.451, 7.298, 7.031], [9.678, 9.88, 10.357], [6.256, 1.728, 7.27], [6.525, 4.356, 0.678], [9.585, 1.934, 0.53], [3.027, 9.027, 7.233], [7.008, 3.137, 3.376], [3.276, 5.494, 0.465], [4.328, 2.356, 1.892], [6.286, 8.62, 4.77], [0.643, 8.023, 5.102], [9.39, 4.353, 2.94], [3.685, 7.25, 4.885], [10.484, 9.479, 7.902], [3.071, 2.904, 10.566], [6.318, 1.424, 10.139], [3.649, 10.098, 4.361], [4.817, 10.627, 1.153], [3.014, 6.999, 9.375]], "Sn": [[10.729, 0.058, 9.092], [4.999, 7.087, 8.956], [7.991, 4.433, 4.481], [1.878, 3.948, 6.519], [2.932, 9.628, 9.217]]}}, "run_times": ["melt and quench on the learned potential PET-MAD-S 1.6 (with VASP's single points, to correct its pressure), 4 runs (97 to 100 atoms): 3,248 to 4,372 s each on 16 vCPUs (AMD EPYC, Intel Xeon).", "r²SCAN+rVV10 relaxation in VASP, 6 runs (97 to 100 atoms): 598 to 3,927 s each on 16 vCPUs (AMD EPYC, Intel Xeon).", "r²SCAN response to a field in VASP, 4 runs (97 to 100 atoms): 1,046 to 2,816 s each on 16 vCPUs (AMD EPYC).", "r²SCAN+rVV10 force constants in VASP, 4 runs (97 to 100 atoms): 971 to 1,459 s each on 16 vCPUs (AMD EPYC, Intel Xeon).", "r²SCAN+rVV10 elastic constants in VASP, 6 runs (97 to 100 atoms): 1,233 to 2,450 s each on 16 vCPUs (AMD EPYC, Intel Xeon).", "HSE06 levels in VASP, 4 runs (97 to 100 atoms): 233 to 389 s each on 16 vCPUs (AMD EPYC, Intel Xeon).", "r²SCAN optical spectrum in VASP, 4 runs (97 to 100 atoms): 1,375 to 2,344 s each on 16 vCPUs (AMD EPYC, Intel Xeon).", "melt and quench on the learned potential PET-MAD-S 1.6, 2 runs (97 atoms): 17,108 to 18,679 s each on 4 vCPUs (AMD EPYC)."]}